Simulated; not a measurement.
{"formula": "Gd2TiO5", "space_group": "Pnma", "property": "surface energy and band edges", "of": {"face": "(2 1 0)", "termination": "3 O, with O at 0.14 Å beneath it as cut"}, "method": {"name": "r²SCAN on a slab, with HSE06 for the band edges that are marked so", "program": "dft", "known_error": "Magnets with a gap are untested, and on ten faces of other crystals ionisation energies were on average 0.8 eV too low in r²SCAN and 0.4 eV off in HSE06, and up to 1.7 and 1.1 too low."}, "notes": ["The slab was started in the crystal's magnetic order, and no other was tried at the face.", "The moments are sizes, for each element's outermost atoms, however deep those lie. Each is within a sphere whose radius is about 0.4 of its atom's shortest bond, so a change in that bond at the face changes the value by that alone.", "The cut breaks 11.0 Gd–O (2.31 to 2.40 Å) and 2.7 Ti–O (1.97 Å) bonds per nm², for the two new faces together.", "The slab's atoms weren't shaken in DFT, so any distortion that orders the orbitals at the face may have been missed. In our tests with a U on six faces whose ions have a choice of orbitals, shaking lowered two surface energies, by 12 and 23%.", "The slab is bare and stoichiometric. A learned potential (PET-OMat, with Tb for Gd) chose its cut and starting positions, from which r²SCAN relaxed it, with its middle held. A reconstruction may have been missed.", "The remaining notes are on the crystal's structure and ground state.", "In a wide-gap oxide of Ti, V, Nb, Ta, Mo or W, the gap in r²SCAN is typically 0 to 15% below the measured edge of absorption, by our tests.", "r²SCAN can choose the wrong magnetic order, or give one to a crystal that really has none."], "caution": "The crystal's structure or ground state is in some doubt; see the notes after the results.", "values": {"surface_energy_J_per_m2": 0.88, "ionisation_energy_eV": 6.41, "electron_affinity_eV": 2.65, "ionisation_energy_hse06_eV": 7.19, "electron_affinity_hse06_eV": 2.05, "gap_at_face_eV": 3.76, "tensile_surface_stress_averaged_over_directions_N_per_m": 1.9, "outer_atoms_move_out_from_slab_middle_A": {"O": {"least": -0.32, "greatest": 0.14}}, "moment_within_spheres_of_topmost_atoms_μB": {"Gd": 6.85}, "their_moment_within_spheres_in_the_crystal_μB": {"Gd": 6.87}}, "structure": {"cell": {"a": 10.485, "b": 3.744, "c": 11.337}, "sites": [["Gd", "4c", 0.1118, 0.25, 0.2222], ["Gd", "4c", 0.1368, 0.25, 0.5562], ["Ti", "4c", 0.1769, 0.25, 0.8792], ["O", "4c", 0.0121, 0.25, 0.8448], ["O", "4c", 0.224, 0.25, 0.0405], ["O", "4c", 0.26, 0.25, 0.73], ["O", "4c", 0.2653, 0.25, 0.3819], ["O", "4c", 0.4932, 0.25, 0.1046]], "relaxed_in": "r²SCAN", "starting_structure": "a calculated one from the Materials Project", "slab": {"atoms": 192, "thickness_A": 18.3, "surface_cell": {"a": 11.34, "b": 12.88, "gamma": 90.0}}}, "ground_state": {"method": "r²SCAN", "program": "dft", "energy_above_hull_meV_per_atom": 0, "magnetic_order": "antiferromagnetic", "kind_of_order_is_decided_in_this_method": false}, "notes_on_the_results": {"notes": ["The remaining notes are on the crystal's structure and ground state.", "Learned potentials relaxed some other structures of this formula and put them higher, and DFT didn't calculate them, so one may still be lower.", "The magnetic order is undecided, since the lowest states are too close to rank with confidence.", "The gap depends on the order: in r²SCAN and on the same k-points, another state, with a net moment of 3.5 μB per formula unit, has a gap that is 0.05 eV narrower."]}, "run_times": {"this_property": ["The learned potential PET-OMat, first guess at the structure, which DFT may not use (32 atoms): 9 s on 4 vCPUs (Intel Xeon).", "The learned potential PET-OMat, screening and relaxations of candidate slabs, 4 runs: from 2.0 min (at most 96 atoms, 1 face) to 10 min (at most 200 atoms, 7 faces) on 16 vCPUs, summing to 22 min.", "r²SCAN relaxation in a fixed cell, 7 runs (spin-polarised, cell with vacuum): from 3.0 min (32 atoms, 10 k-points, 5 steps) to 84 min (128 atoms, 4 k-points, 6 steps) on 16 vCPUs, summing to 3.5 h.", "r²SCAN relaxation in a fixed cell (192 atoms, 4 k-points, spin-polarised, cell with vacuum, 7 steps): 98 min on 32 vCPUs (AMD EPYC).", "r²SCAN single point, 14 runs (spin-polarised): from 35 s (32 atoms, 8 k-points, cell with vacuum) to 42 min (128 atoms, 4 k-points, cell with vacuum) on 16 vCPUs, summing to 86 min.", "r²SCAN single point (192 atoms, 4 k-points, spin-polarised, cell with vacuum): 20 min on 32 vCPUs (AMD EPYC).", "r²SCAN single point with band energies (192 atoms, 4 k-points, bands at 12 k-points, spin-polarised, cell with vacuum): 59 min on 32 vCPUs (AMD EPYC).", "r²SCAN single point with band energies (32 atoms, 12 k-points, bands at 1 k-point, spin-polarised): 2.3 min on 4 vCPUs (Intel Xeon).", "r²SCAN single point with band energies, 4 runs (spin-polarised): from 1.9 min (32 atoms, 24 k-points, bands at 1 k-point) to 48 min (96 atoms, 12 k-points, bands at 21 k-points, cell with vacuum) on 16 vCPUs, summing to 78 min.", "HSE06 single point with band energies (32 atoms, 12 k-points, bands at 2 k-points, spin-polarised): 9.8 min on 16 vCPUs (AMD EPYC).", "HSE06 single point, 2 runs (spin-polarised, cell with vacuum): 76 min (64 atoms, 4 k-points) and 5.9 h (128 atoms, 2 k-points) on 32 vCPUs.", "HSE06 single point, 2 runs (32 atoms, 8 k-points, spin-polarised, cell with vacuum): 20 to 23 min each on 16 vCPUs (AMD EPYC).", "Together these used 444 vCPU-hours.", "These runs were for 4 cuts of its faces together."]}}